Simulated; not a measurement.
{"formula": "BiPO4", "space_group": "P2_1/c", "property": "point defect", "of": {"defect": "C on O's site", "site": ["O", "4e", 0.3542, 0.6014, 0.0376]}, "method": {"name": "HSE06 supercell at one k-point, with the atoms held where r²SCAN left them after a search in PBEsol, and corrected for its size", "program": "VASP 6.6.1, with our DFT code for the band gap and the permittivities, and pydefect 0.10.1 for the correction"}, "notes": ["In such a compound of Bi, HSE06's gap may be too wide as well as too narrow, and the levels' depths err with it.", "The remaining notes are on the crystal's structure and ground state.", "With spin–orbit coupling a gap in r²SCAN is usually too narrow, so it needn't be nearer the real one than the gap without."], "caution": "Some of these results are doubtful; see the notes after them.", "values": {"host_band_gap_eV": 5.33, "stable_charges": [4, 0, -2], "further_charges_may_be_stable": true, "transition_levels": [{"charges": "+4/0", "above_valence_band_eV": 2.71, "below_conduction_band_eV": 2.62}, {"charges": "0/-2", "above_valence_band_eV": 2.84, "below_conduction_band_eV": 2.49}]}, "structure": {"cell": {"a": 6.486, "b": 6.966, "c": 8.172, "beta": 126.43}, "sites": [["Bi", "4e", 0.1979, 0.1429, 0.2858], ["P", "4e", 0.315, 0.6623, 0.2018], ["O", "4e", 0.1418, 0.6577, 0.6233], ["O", "4e", 0.1814, 0.5067, 0.2393], ["O", "4e", 0.3542, 0.6014, 0.0376], ["O", "4e", 0.4072, 0.2042, 0.1155]], "relaxed_in": "r²SCAN", "starting_structure": "a calculated one from the Materials Project"}, "ground_state": {"method": "r²SCAN", "program": "our DFT code", "energy_above_hull_meV_per_atom": 0, "magnetic_order": "none"}, "notes_on_the_results": {"notes": ["Charges from +4 to −2 were calculated, in a supercell of 72 atoms whose images lie 9.5 Å apart. There, at one mean-value k-point, away from Γ, VASP relaxed 23 defect structures with PBEsol, and then, with r²SCAN, the best at each charge that the defect held. A relaxation stops, often at its first step in the second functional, once it is predicted to gain under 4 meV more in the first or 8 meV in the second, and that gain is counted. One that runs out of steps may have up to 50 meV left. The size correction (after Kumagai and Oba) uses a static permittivity of 21 to 72 by axis. Of three sites it is on the one that is lowest at a charge of −2, by 0.51 and 0.60 eV in PBEsol. Its other charges were started only there, and on another site its levels may differ. Of the four sites that O has, only three were calculated.", "VASP then ran HSE06 on seven of the defect's structures and on the perfect cell, with the atoms held. Those are the states that were stable in r²SCAN or might become so, and the hybrid hasn't tested any other charge. The valence-band top is the perfect cell's highest level, moved by r²SCAN's step from its k-point to the true top, and the gap of 5.3 eV is HSE06's by our DFT code. These values leave out spin–orbit coupling, which narrows the ground state's gap by 0.70 eV.", "As the Fermi level rises through the gap, the defect's charge goes from +4 to 0, then −2. (+4/0) lies 2.71 eV above the valence-band top and 2.62 eV below the conduction-band bottom. It takes more than one electron at once (negative U), and there the charge +3 lies 0.60 eV higher, +2 lies 0.72 eV higher and +1 lies 0.35 eV higher. (0/−2) lies 2.84 eV above the valence-band top and 2.49 eV below the conduction-band bottom. It takes more than one electron at once (negative U), and there the charge −1 lies 0.13 eV higher.", "Counting from the valence-band top, the study from r²SCAN's energies, in the same gap, has (+4/0) at 2.60 eV; (0/−1) at 2.74 eV; (−1/−2) at 2.83 eV.", "At a charge of −2, it has 1 P at 1.69 Å and 2 Bi at 2.24 to 2.29 Å, where O had 1 P at 1.57 Å and 2 Bi at 2.38 Å, and lies 0.4 Å off the site. At a charge of 0, it has 1 O at 1.51 Å and 1 P at 1.77 Å, where O had 1 P at 1.57 Å, and lies 0.8 Å off the site. At a charge of +4, it has 2 O at 1.22 to 1.33 Å, where O had 1 P at 1.57 Å (of which 1 P is now 1.80 Å away), and lies 1.3 Å off the site, and one P atom has moved 1.1 Å off its site.", "No charge more positive than +4 was calculated, though it may reach one, so a level may be missing. Only the nearest neighbours are listed, so longer bonds may be left out.", "The remaining notes are on the crystal's structure and ground state.", "Without spin–orbit coupling, a wide gap in r²SCAN of an oxide of Bi is typically within about 10% of the measured edge of absorption."], "on_the_method": {"known_error": "Only two deep acceptors' levels were checked, which were 0.06 and 0.13 eV deeper than measured."}}, "run_times": {"this_property": ["Our DFT code, r²SCAN single point (24 atoms, 36 k-points): 11 s on 4 vCPUs (AMD EPYC).", "Our DFT code, HSE06 single point with band energies (24 atoms, 3×3×3 k-mesh, bands at 4 k-points): 81 s on 16 vCPUs (Intel Xeon).", "Our DFT code, r²SCAN single point with band energies (24 atoms, 72 k-points, bands at 4 k-points): 9 s on 16 vCPUs (Intel Xeon).", "Our DFT code, r²SCAN DFPT Γ-point phonons, permittivity and Born charges with their ground state (24 atoms, 36 k-points, further k-points of its own for the field's response): 58 s on 16 vCPUs (AMD EPYC).", "pydefect, finite-size charge corrections, 32 runs: 2 to 5 s each on 4 vCPUs, summing to 87 s.", "Its runs, timed or not, include those on the perfect crystal, and the semilocal search for the defect's structures."]}}